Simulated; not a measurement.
{"formula": "CaZn11Al", "space_group": "C2/m", "property": "plasma frequency and Fermi velocity", "method": {"name": "r²SCAN", "program": "The DFT code and BoltzTraP2 26.3.1", "known_error": "In our tests on 28 metals, its plasma frequencies missed the measured ones by 13% in the median and were mostly too high, most of all in the magnets Fe and FeSn, at 1.7 and 2.6 times the measured."}, "notes": ["BoltzTraP2 interpolated the bands from 2215 irreducible k-points. The sums over the Fermi surface are at 300 K, without spin–orbit coupling. The plasma frequency is Drude's, unscreened. All electrons are taken to have one mean free path λ, which isn't calculated. Correlations that make electrons heavier are left out."], "values": {"plasma_frequency_eV": 5.61, "rms_fermi_velocity_1e5_m_per_s": 9.61, "resistivity_times_mean_free_path_1e-16_ohm_m2": 16.1, "lowest_plasma_frequency_eV": 4.8, "highest_plasma_frequency_eV": 6.83, "resistivity_times_mean_free_path_along_best_axis_1e-16_ohm_m2": 11.7, "resistivity_times_mean_free_path_along_worst_axis_1e-16_ohm_m2": 20.6}, "structure": {"cell": {"a": 5.191, "b": 12.452, "c": 6.765, "beta": 112.7}, "sites": [["Ca", "2a", 0, 0, 0], ["Zn", "2c", 0, 0, 0.5], ["Zn", "4e", 0.25, 0.25, 0], ["Zn", "8j", 0.1124, 0.3882, 0.2199], ["Zn", "8j", 0.1764, 0.1779, 0.3541], ["Al", "2d", 0, 0.5, 0.5]], "relaxed_in": "r²SCAN", "starting_structure": "a calculated one from the Alexandria database"}, "ground_state": {"method": "r²SCAN", "program": "dft", "energy_above_hull_meV_per_atom": 45, "magnetic_order": "none"}, "notes_on_the_results": {"notes": ["The plasma frequency is 6.83 eV at 2° from a, 4.99 at 2° from the normal to the ab plane and 4.80 along b, with a root mean square of 5.61. On their own k-mesh, these sums have 0.20 states per eV and atom at the Fermi level.", "The resistivity times λ is 11.7 × 10⁻¹⁶ Ω m² at 2° from a, 19.3 at 2° from the normal to the ab plane and 20.6 along b, with a harmonic mean of 16.1."]}, "run_times": {"this_property": ["r²SCAN single point with band energies, 7 runs (13 atoms, 240 k-points): from 13 s (bands at 125 k-points) to 64 s (bands at 2,215 k-points) on 16 vCPUs (AMD EPYC), summing to 3.1 min.", "BoltzTraP2, band interpolation and Boltzmann transport, 4 runs (13 atoms, 5 bands): from 9 s (125 irreducible k-points) to 39 s (2,215 irreducible k-points) on 4 vCPUs (AMD EPYC), summing to 76 s.", "Together these used 55 vCPU-minutes."]}}